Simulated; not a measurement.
{"material": "amorphous SiO₂/largely crystalline HfO₂ with an oxide layer of 50% Ga and 50% Yb", "family": "dipole layers between amorphous silica and largely crystalline hafnia", "design": {"dopant": "Ga", "codopant": "Yb", "share": 50}, "added_cations_1e14_per_cm2": {"Ga": 3.63, "Yb": 3.63}, "method": "Learned potentials made this structure. NEP89 quenched the two films, and PET-MAD relaxed them, and then, with every mass set to 25 u, melted the middle of the stack at 5000 K, held it at 3200 K for 4.5 ps, cooled it to 1400 K in 9 ps and then to 100 K, and relaxed it. r²SCAN in VASP at 420 eV (PAW, Γ point, dipole correction) then relaxed it for up to 12 steps, towards 0.12 eV/Å. Atoms tagged 0 stayed where the potentials put them, and those tagged 2 moved as one body. A threshold shift is the vacuum step of a blank, which is the same stack with a layer of HfO₂, less this stack's. The learned potential is poor for open 4f shells, so it melted Lu in place of Yb, and only the DFT relaxation tells the two apart. There Yb is trivalent, with its 4f electrons held in the core, so their levels are left out of the gap. Our DFT code has no PAW file of Eu, Gd or Yb with 4f in the core, so VASP calculated these cells. The undoped ones are our DFT code's.", "check_against_measurements": "This method missed its check: for six elements, differences between mean shifts were 0.32 V off, where 0.25 was allowed and predicting no change gives 0.44. That supports a large change's direction, and not its size. The other quantities are unchecked. No measured shift was compared for Ga. No measured shift was compared for Yb.", "limits": "There is no silicon channel, gate metal or fixed charge, and the layer was put at the interface by hand. The potentials have no explicit long-range electrostatics. PET-MAD's energies favour large dipoles more than r²SCAN's do, so it probably exaggerates differences between layers. The slab's free faces can set its gap. The melt's height is fixed by an assumed volume for each oxide, which the added thickness mostly repeats.", "note": "This is one small glass. Its step scatters from glass to glass by 0.6 to 1.2 V, depending on the layer, so only the mean of many is a prediction. A state's shares are of its weight inside VASP's PAW spheres, and another division would give other shares.", "zero_of_the_shifts": "The blank only adds HfO₂ to HfO₂, which should shift nothing, yet its vacuum step lies 0.26 ± 0.05 V from that of the stack with no layer, for an unknown cause. So the zero of these shifts is unsure by about that much, and those from the blank were mostly more negative than the measured ones.", "threshold_shift_of_all_cells_V": {"mean": 0.029, "standard_error": 0.077, "cells": 128, "mean_from_the_stack_with_no_layer": 0.294}, "r2SCAN": {"vacuum_step_hafnia_less_silica_eV": -0.172, "slab_gap_eV": 3.279, "highest_filled_state_shares": {"O": 0.92, "Si": 0.0, "Hf": 0.05, "Yb": 0.03, "Ga": 0.0}, "lowest_empty_state_shares": {"O": 0.41, "Si": 0.07, "Hf": 0.06, "Yb": 0.1, "Ga": 0.36}, "threshold_shift_V": -1.421, "largest_force_left_eV_per_angstrom": 0.299, "dopants": {"Ga": {"effective_coordination_number": 4.34, "oxygen_bond_angstrom": 1.9, "share_of_its_oxygens_on_Si": 0.33, "share_of_its_oxygens_on_Hf": 0.67}, "Yb": {"effective_coordination_number": 5.57, "oxygen_bond_angstrom": 2.217, "share_of_its_oxygens_on_Si": 0.12, "share_of_its_oxygens_on_Hf": 0.81}}, "Si_O_Si_bridges": 45, "oxygens_on_one_Si": 6, "O_O_bonds": 0}, "structure_from_the_learned_potentials": {"cell_angstrom": [10.5, 10.5, 29.0], "elements": "O O O Si O O Si O O Si Si Si O O Si Si O Si O Si O Si Si Si O O Si O Si O O O Si Si O O Si O O Si O O Si O O O O O O O O O O Si O Si Si O O Si O O O O O O O O Si O O O O O O O Hf Hf Hf Hf Hf Hf O Hf O Hf O O O O Hf O Hf O O O Hf O O Hf O O O O O O Hf Hf O O O O Hf Hf O O O O O O O O O O Hf O O O O O Hf Hf Hf Hf O Hf O Hf O O O O O Hf O O Yb Ga O O O O Yb O Yb O O O Ga Ga Yb O O Ga", "tags": "10010000100000111011110111110010001010000100001011110011000110000111010121122221211111121222112222112211111121212121211121222121221122221212122111111111111111111111", "positions_angstrom": [[7.62, 4.503, 17.368], [1.394, 6.51, 7.531], [8.62, 4.161, 5.274], [0.349, 6.661, 11.246], [8.257, 10.079, 8.814], [5.277, 7.773, 5.746], [3.845, 8.242, 6.314], [9.301, 0.424, 6.712], [5.049, 8.346, 10.307], [4.896, 7.31, 9.024], [1.675, 0.043, 8.9], [8.517, 4.153, 8.402], [9.757, 8.275, 7.445], [2.667, 0.768, 7.862], [8.456, 10.183, 10.405], [6.933, 2.361, 11.204], [5.588, 2.456, 12.096], [6.628, 7.547, 6.6], [4.22, 5.992, 9.747], [2.56, 0.205, 12.016], [4.006, 2.282, 10.001], [6.685, 8.558, 14.248], [4.367, 3.67, 6.317], [4.712, 8.402, 11.912], [9.997, 10.435, 10.765], [10.077, 5.346, 11.835], [9.314, 4.004, 11.308], [10.402, 7.865, 12.271], [2.022, 5.938, 6.149], [6.277, 7.185, 8.166], [8.14, 8.819, 11.245], [3.202, 4.806, 6.182], [3.911, 0.792, 6.852], [8.727, 9.536, 7.363], [6.499, 2.692, 9.655], [3.847, 7.892, 7.918], [9.03, 8.69, 12.623], [3.892, 2.138, 5.894], [4.679, 3.568, 7.906], [0.535, 7.675, 8.252], [0.061, 2.708, 6.443], [10.323, 2.755, 11.618], [7.195, 4.681, 5.944], [7.486, 8.92, 6.532], [1.434, 8.998, 8.496], [0.747, 5.16, 5.432], [5.674, 7.579, 15.021], [3.81, 9.864, 6.071], [0.049, 7.096, 9.711], [7.568, 0.879, 11.098], [7.076, 9.856, 15.183], [3.182, 1.668, 12.367], [7.202, 4.192, 7.482], [10.064, 4.243, 6.094], [7.898, 3.447, 11.905], [3.492, 5.823, 11.198], [5.148, 2.332, 8.834], [7.341, 6.294, 5.883], [0.371, 0.977, 8.698], [4.09, 2.714, 11.556], [2.154, 0.158, 10.453], [2.702, 7.331, 5.559], [9.688, 4.899, 7.545], [8.979, 2.593, 8.518], [5.714, 4.137, 5.466], [1.956, 6.306, 11.275], [5.894, 8.937, 12.844], [8.707, 4.646, 9.908], [9.943, 1.676, 7.567], [4.304, 6.804, 12.274], [5.21, 1.019, 7.848], [1.284, 0.245, 13.09], [10.005, 0.842, 23.726], [2.013, 1.794, 16.545], [10.12, 3.093, 17.83], [1.256, 3.235, 21.71], [3.008, 4.653, 22.191], [1.255, 1.99, 23.298], [8.261, 7.235, 23.301], [1.027, 7.117, 15.896], [6.508, 4.654, 22.191], [9.41, 5.251, 18.227], [7.871, 6.559, 18.844], [8.453, 8.384, 19.567], [0.133, 8.66, 15.211], [2.624, 0.376, 17.89], [6.504, 9.261, 19.877], [8.267, 8.484, 21.719], [10.212, 7.179, 18.877], [1.257, 5.763, 21.911], [10.008, 9.899, 22.204], [1.259, 8.484, 21.718], [1.271, 3.285, 19.439], [4.609, 9.686, 17.872], [10.011, 8.531, 23.68], [3.007, 8.533, 23.674], [8.257, 1.988, 23.296], [3.005, 3.285, 23.666], [2.574, 7.184, 14.721], [3.296, 5.778, 18.421], [10.006, 3.284, 23.671], [4.756, 0.514, 21.907], [9.207, 10.271, 13.263], [0.877, 9.793, 17.886], [10.058, 9.492, 20.149], [4.864, 4.269, 18.098], [4.572, 8.508, 19.639], [6.931, 3.021, 16.087], [4.759, 5.767, 21.903], [3.414, 2.056, 18.737], [6.504, 3.284, 23.662], [3.04, 4.364, 20.069], [3.005, 9.901, 22.2], [6.502, 0.349, 18.02], [3.012, 6.09, 23.719], [6.342, 4.483, 20.109], [8.259, 0.511, 21.912], [10.251, 4.562, 19.943], [5.504, 1.713, 16.756], [6.178, 1.488, 19.518], [3.006, 0.844, 23.722], [2.132, 7.484, 17.55], [1.254, 0.512, 21.913], [4.754, 3.241, 21.708], [6.506, 9.902, 22.2], [2.749, 9.92, 15.912], [6.508, 6.091, 23.718], [0.895, 1.37, 19.164], [8.262, 3.235, 21.71], [8.259, 5.764, 21.907], [9.892, 0.863, 17.854], [4.931, 3.001, 19.707], [4.755, 1.99, 23.292], [4.76, 7.237, 23.298], [10.007, 6.089, 23.724], [10.008, 4.65, 22.196], [8.036, 2.274, 14.637], [1.258, 7.236, 23.302], [10.187, 0.811, 15.754], [6.51, 8.533, 23.671], [2.916, 7.202, 19.877], [4.758, 8.489, 21.715], [6.504, 0.844, 23.72], [1.218, 8.404, 19.452], [2.51, 4.096, 14.976], [8.391, 9.824, 18.155], [0.772, 3.478, 16.023], [8.479, 0.529, 14.888], [10.336, 5.519, 16.387], [3.679, 4.304, 11.793], [5.387, 3.943, 15.2], [3.468, 9.394, 12.259], [4.017, 5.491, 14.49], [7.997, 1.533, 17.245], [3.783, 3.141, 16.528], [5.138, 6.908, 18.578], [1.957, 4.336, 17.748], [8.107, 7.922, 13.714], [6.39, 5.454, 18.535], [1.119, 10.195, 15.106], [3.996, 8.152, 16.206], [3.929, 5.968, 16.509], [2.914, 9.785, 19.877], [10.27, 1.014, 12.169]]}, "structure_after_r2SCAN": {"cell_angstrom": [10.5, 10.5, 29.0], "elements": "O O O Si O O Si O O Si Si Si O O Si Si O Si O Si O Si Si Si O O Si O Si O O O Si Si O O Si O O Si O O Si O O O O O O O O O O Si O Si Si O O Si O O O O O O O O Si O O O O O O O Hf Hf Hf Hf Hf Hf O Hf O Hf O O O O Hf O Hf O O O Hf O O Hf O O O O O O Hf Hf O O O O Hf Hf O O O O O O O O O O Hf O O O O O Hf Hf Hf Hf O Hf O Hf O O O O O Hf O O Yb Ga O O O O Yb O Yb O O O Ga Ga Yb O O Ga", "tags": "10010000100000111011110111110010001010000100001011110011000110000111010121122221211111121222112222112211111121212121211121222121221122221212122111111111111111111111", "positions_angstrom": [[7.69, 4.136, 16.99], [1.394, 6.51, 7.531], [8.62, 4.161, 5.274], [0.36, 6.569, 11.182], [8.257, 10.079, 8.814], [5.277, 7.773, 5.746], [3.845, 8.242, 6.314], [9.301, 0.424, 6.712], [5.036, 8.342, 10.286], [4.896, 7.31, 9.024], [1.675, 0.043, 8.9], [8.517, 4.153, 8.402], [9.757, 8.275, 7.445], [2.667, 0.768, 7.862], [8.468, 10.128, 10.404], [6.923, 2.296, 11.213], [5.558, 2.331, 12.072], [6.628, 7.547, 6.6], [4.247, 5.949, 9.676], [2.537, 0.145, 11.996], [3.983, 2.262, 9.97], [6.703, 8.31, 14.175], [4.367, 3.67, 6.317], [4.702, 8.35, 11.894], [10.009, 10.391, 10.746], [10.113, 5.254, 11.801], [9.282, 3.939, 11.312], [10.428, 7.77, 12.188], [2.022, 5.938, 6.149], [6.277, 7.185, 8.166], [8.158, 8.726, 11.175], [3.202, 4.806, 6.182], [3.911, 0.792, 6.852], [8.727, 9.536, 7.363], [6.498, 2.649, 9.66], [3.847, 7.892, 7.918], [9.035, 8.54, 12.563], [3.892, 2.138, 5.894], [4.679, 3.568, 7.906], [0.535, 7.675, 8.252], [0.061, 2.708, 6.443], [10.242, 2.66, 11.657], [7.195, 4.681, 5.944], [7.486, 8.92, 6.532], [1.434, 8.998, 8.496], [0.747, 5.16, 5.432], [5.73, 7.233, 14.843], [3.81, 9.864, 6.071], [0.031, 7.038, 9.666], [7.591, 0.83, 11.111], [7.085, 9.553, 15.185], [3.13, 1.623, 12.336], [7.202, 4.192, 7.482], [10.064, 4.243, 6.094], [7.832, 3.451, 11.876], [3.502, 5.766, 11.11], [5.148, 2.332, 8.834], [7.341, 6.294, 5.883], [0.371, 0.977, 8.698], [4.071, 2.639, 11.537], [2.177, 0.122, 10.427], [2.702, 7.331, 5.559], [9.688, 4.899, 7.545], [8.979, 2.593, 8.518], [5.714, 4.137, 5.466], [1.959, 6.197, 11.15], [5.898, 8.837, 12.826], [8.697, 4.626, 9.911], [9.943, 1.676, 7.567], [4.295, 6.748, 12.176], [5.21, 1.019, 7.848], [1.26, 0.129, 13.041], [10.078, 0.445, 23.309], [2.15, 1.416, 16.191], [10.196, 2.674, 17.562], [1.329, 2.838, 21.293], [3.082, 4.256, 21.774], [1.329, 1.593, 22.881], [8.335, 6.838, 22.884], [1.032, 6.744, 15.588], [6.581, 4.257, 21.774], [9.456, 4.894, 17.892], [7.911, 6.227, 18.413], [8.504, 8.016, 19.187], [0.168, 8.333, 14.976], [2.726, 0.04, 17.584], [6.571, 8.856, 19.498], [8.34, 8.087, 21.302], [10.253, 6.811, 18.551], [1.331, 5.366, 21.494], [10.082, 9.502, 21.787], [1.333, 8.088, 21.301], [1.34, 2.918, 19.085], [4.688, 9.334, 17.518], [10.085, 8.134, 23.263], [3.08, 8.136, 23.257], [8.33, 1.591, 22.879], [3.079, 2.888, 23.249], [2.582, 6.834, 14.44], [3.331, 5.371, 18.089], [10.08, 2.887, 23.254], [4.83, 0.118, 21.49], [9.183, 10.068, 13.235], [0.955, 9.45, 17.528], [10.116, 9.18, 19.717], [4.934, 3.903, 17.746], [4.65, 8.132, 19.257], [6.976, 2.736, 15.688], [4.832, 5.37, 21.486], [3.548, 1.695, 18.365], [6.578, 2.887, 23.245], [3.106, 3.988, 19.688], [3.079, 9.504, 21.783], [6.56, -0.038, 17.532], [3.085, 5.693, 23.302], [6.445, 4.113, 19.703], [8.333, 0.114, 21.495], [10.325, 4.214, 19.58], [5.593, 1.401, 16.352], [6.309, 1.108, 19.048], [3.08, 0.448, 23.305], [2.13, 7.085, 17.221], [1.328, 0.116, 21.496], [4.828, 2.844, 21.29], [6.58, 9.505, 21.782], [2.838, 9.518, 15.644], [6.582, 5.694, 23.301], [1.069, 0.99, 18.825], [8.336, 2.838, 21.293], [8.333, 5.367, 21.49], [9.973, 0.453, 17.654], [5.072, 2.604, 19.31], [4.829, 1.593, 22.875], [4.834, 6.84, 22.88], [10.081, 5.692, 23.306], [10.082, 4.253, 21.778], [8.165, 2.022, 14.282], [1.332, 6.839, 22.885], [10.291, 0.525, 15.6], [6.583, 8.136, 23.254], [2.99, 6.838, 19.498], [4.832, 8.092, 21.298], [6.578, 0.447, 23.303], [1.281, 8.024, 19.078], [2.523, 3.72, 14.644], [8.438, 9.473, 17.794], [0.805, 3.022, 15.695], [8.494, 0.308, 14.919], [10.386, 5.119, 16.088], [3.714, 4.256, 11.746], [5.436, 3.63, 14.828], [3.469, 9.35, 12.231], [3.994, 5.137, 14.174], [8.087, 1.127, 16.748], [3.848, 2.801, 16.182], [5.16, 6.562, 18.142], [2.018, 3.926, 17.39], [8.105, 7.691, 13.584], [6.434, 5.108, 18.122], [1.171, 9.881, 14.963], [4.025, 7.742, 15.974], [3.909, 5.529, 16.18], [2.984, 9.393, 19.494], [10.178, 0.908, 12.225]]}, "run_times": ["melt and quench of 2 cells with the learned potential PET-MAD, 64 runs (164 atoms): 2,583 to 5,877 s each on 4 vCPUs (AMD EPYC, Intel Xeon).", "r²SCAN relaxation in VASP, 128 runs (164 atoms): 961 to 6,635 s each on 16 vCPUs (AMD EPYC, Intel Xeon).", "HSE06 single point in VASP, 4 runs (164 atoms): 1,147 to 1,885 s each on 16 vCPUs (AMD EPYC, Intel Xeon)."]}